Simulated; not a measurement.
{"what": "Modifying a surface, as before an etch: added HF, on bare Cu₂O(111)", "coverage": "9 HF molecules in the cell, which is 7.3 per nm², or 9/4 for each (1×1) cell of the unreconstructed face", "series": "The coverage changes, through 1, 3, 6, 9, 12 and 18 in the cell.", "method": "Plane-wave PAW DFT in our DFT code, with a smooth cutoff centred on 570 eV, a Γ-centred 2×2 mesh, a dipole correction, and Gaussian smearing of 0.02 eV, extrapolated to zero. Slabs and gases were relaxed in r²SCAN+rVV10. RPBE, rev-vdW-DF2 and HSE06 are single points on the r²SCAN+rVV10 structures and lattice, and of those only rev-vdW-DF2 has dispersion. The cell keeps the untreated lattice, so a modified layer can be strained. Energies have no zero-point, thermal or spin–orbit terms, and none is a barrier. Each slab's energy had a search for lower electronic states, spin-polarised ones included (a lighter one in HSE06). Each gas is the lowest of a few shapes, in each functional's own lowest spin, which needn't be the measured ground state.", "starting_surface": "Cu₆₄O₃₂, over 124.0 Å². The slab was cut from the bulk crystal, with 4 trilayers, of which the lowest 2 are held. Its back is bare and relaxed. This is the stoichiometric face, whose singly bonded Cu have sunk sideways, 1.6 Å from their sites, and move easily. A face without them may be more stable, and wasn't tried.", "search": "Basin hopping with short anneals, on the learned potentials PET-MAD-XS and PET-MAD-S (1.6), which have no spin, tried 9,941 structures, with the added atoms on the surface, in its bonds and beneath it. From the lowest, 400 more were tried on another learned potential. The lowest structures with other added elements were also tried here, first on a learned potential. The surface's own atoms could move, but none was added or lost. A structure didn't count if a molecule had come off (but for a hydride that hydrogen bonds hold), if two like added atoms had bonded, if one lay among the held atoms, or if it stood over 6 Å above the starting top. DFT calculated 20 of them and relaxed 17, with PET-MAD-S choosing the optimiser's steps. The lowest in this cell needn't be the real surface's form, nor one that it can reach.", "known_errors": "This surface's values haven't been checked against measurements. On elemental metals, r²SCAN+rVV10 overbound 14 measured adatoms by a mean 12% of their bonds (0.41 eV), and RPBE erred by 5%. Against nine measured enthalpies of reactions among main-group gases, the bare electronic energies were off by a mean 2% (0.16 eV) in r²SCAN+rVV10, 8% in RPBE, 5% in rev-vdW-DF2 and 2% in HSE06. Against four of tungsten's fluorides, which also lack spin–orbit coupling, r²SCAN+rVV10 overbound by a mean 7% (0.9 eV). Removal energies haven't been checked against measurements, and aren't etch rates. They can jump by several eV between coverages, with how well the hole heals. Of about 1,600 whose remaining atoms another calculation also reached, a fifth were over 10% lower with the rest in its lowest known form. RPBE's removal energies can be far below the others'. In one test each on Si, TiN and HfO₂, relaxing the slabs in RPBE at its own volume raised them by 1, 5 and 19% (up to 0.65 eV), which closed under a fifth of that difference. A second search, twice as hard and from another seed, ended over 0.05 eV a cell above or below the first in 3 of 78 plain overlayers, and in 33 of 76 rebuilt layers. Those 33 differed by a median 3% of the mean reaction energy (0.04 eV), and four by over 10%. On the same structures and one k-point, VASP differed from our DFT code by a mean 0.7% in both 173 reaction energies (0.01 eV) and 100 removal energies (0.03 eV). Lower structures can still have been missed. A rebuilt layer's shift of levels depends on the structure that its search ended in, which all the methods share. In 76 such layers a second search moved it by a mean 22% (0.24 eV) in r²SCAN+rVV10, and by up to 2 eV, with a change of sign. It moved 78 plain overlayers' shifts by a mean 4%, and seven of those by 0.05 to 0.5 eV. ", "lowest_structure_in_r²SCAN+rVV10": "Back bonds broken in the cell: 7. Added atoms that lie beneath a neighbour, other than H on N, O or a halogen: 0. Atoms other than H, N, O, S and halogens that lie over 1.2 Å from the starting places that they best match: 4 Cu (up to 1.6 Å). Still whole: 5 of the 9 HF. New bonds among the surface's own atoms: 16 Cu–Cu.", "reaction_energies_eV (negative is downhill)": [{"reaction": "HF(g) → HF(surface, split or whole)", "mean_from_the_starting_surface": {"r²SCAN+rVV10": -1.0, "RPBE": -0.61, "rev-vdW-DF2": -0.89, "HSE06": -0.93}, "methods_on_its_sign": "they agree", "mean_from_6_to_9_in_the_cell": {"r²SCAN+rVV10": -0.84, "RPBE": -0.51, "rev-vdW-DF2": -0.78, "HSE06": -0.67}}], "taking_off_an_atom": {"about": "The energy to take one atom of the surface into the gas, alone or with ligands from within 5 Å. PET-MAD-S ranked up to 12 unlike atoms that have enough within that reach, mostly with only their own and the nearest others, and DFT relaxed what the easiest of those left behind. That had no further search, so each value is an upper bound on its reaction's energy in this cell. A lone atom was taken from a modified site. Bonds and moves are net changes, since a like atom can drop into the hole. Only these products were tried.", "from_this_surface": [{"leaves_as": "CuF(g)", "its_unpaired_electrons_in_r²SCAN+rVV10": 0, "energy_eV": {"r²SCAN+rVV10": 3.7, "RPBE": 2.33, "rev-vdW-DF2": 3.15, "HSE06": 2.89}, "methods_on_the_sign": "they agree", "bonds_cut": {"Cu–Cu": 6, "Cu–O": 1}, "its_ligands": "It had 1 of its 1 ligand already.", "atoms_tried": 12, "largest_move_of_the_rest_Å": 3.57}, {"leaves_as": "H₂O(g)", "its_unpaired_electrons_in_r²SCAN+rVV10": 0, "energy_eV": {"r²SCAN+rVV10": 1.24, "RPBE": 0.9, "rev-vdW-DF2": 1.29, "HSE06": 1.35}, "methods_on_the_sign": "they agree", "bonds_cut": {"Cu–O": 3, "F–H": 1}, "net_bonds_gained_by_the_rest": {"Cu–F": 3}, "its_ligands": "It had 1 of its 2 ligands, and took 1 from other atoms.", "atoms_tried": 12, "largest_move_of_the_rest_Å": 2.39}]}, "the_modified_layer": {"about": "All in r²SCAN+rVV10, as means over each group. For the surface's own atoms, two numbers are the values before and after the modification. Bonds are judged by distance. A back bond joins two of the starting surface's atoms, other than H and terminal groups, and counts as broken once it's 25% longer or another atom has gone into it. ICOHP (more negative for a stronger covalent bond, and not a bond energy) and the bond order ICOBI come from our DFT code's own, still provisional projection, and compare only between bonds of the same elements. Bader's charges are left out where their basins are in doubt. Löwdin's depend on the projection, and show only trends.", "added_atoms": [{"atoms": "5 F, bonded to 1 H", "height_over_those_Å": 0.3, "Bader_charge_e": -0.77, "Löwdin_charge_e": -0.47, "F–H": {"length_Å": 0.981, "ICOHP_eV": -8.4, "ICOBI": 0.57}}, {"atoms": "4 F, bonded to 1 Cu", "height_over_those_Å": 1.81, "Bader_charge_e": -0.74, "Löwdin_charge_e": -0.6, "F–Cu": {"length_Å": 1.814, "ICOHP_eV": -2.66, "ICOBI": 0.3}}, {"atoms": "5 H, bonded to 1 F", "height_over_those_Å": -0.3, "Bader_charge_e": 0.75, "Löwdin_charge_e": 0.48, "H–F": {"length_Å": 0.981, "ICOHP_eV": -8.4, "ICOBI": 0.57}}, {"atoms": "4 H, bonded to 1 O", "height_over_those_Å": 0.97, "Bader_charge_e": 0.68, "Löwdin_charge_e": 0.43, "H–O": {"length_Å": 1.003, "ICOHP_eV": -8.94, "ICOBI": 0.66}}], "lowest_and_highest_added_atom_over_the_starting_top_Å": [1.06, 2.38], "mean_distance_to_the_nearest_like_added_atom_Å": {"H": 2.12, "F": 2.4}, "the_surface's_atoms": [{"atoms": "4 Cu, bonded to 1 F of the added atoms", "rise_Å": 0.56, "Bader_charge_e": [0.32, 0.61], "change_of_Löwdin_charge_e": 0.17, "back_bonds_an_atom": {"before": 5.0, "kept": 3.2, "broken": 1.8, "new": {"Cu": 3.0}}, "kept_back_bonds": {"to": "Cu, O", "length_Å": [2.372, 2.638], "ICOHP_eV": [-1.26, -1.11], "ICOBI": [0.201, 0.148]}}, {"atoms": "4 O, bonded to 1 H of the added atoms", "rise_Å": 0.1, "Bader_charge_e": [-1.08, -1.22], "change_of_Löwdin_charge_e": 0.13, "back_bonds_an_atom": {"before": 3.0, "kept": 3.0}, "kept_back_bonds": {"to": "Cu", "length_Å": [1.8, 1.855], "ICOHP_eV": [-3.27, -2.61], "ICOBI": [0.43, 0.309]}}], "broken_back_bonds_in_the_cell": 7, "held_by_hydrogen_bonds_alone": {"HF": 5}}, "levels_eV": {"about": "The edges are the highest filled and lowest empty levels on the mesh, from the vacuum over the top face. The whole slab's are often states of its untreated back, so the upper half's take only levels with a third or more of their weight above about the starting slab's middle, and can jump by 1 eV or more as a level crosses that share. They are a thin slab's, which may be surface states, and aren't the bulk's ionisation energy or electron affinity.", "edges": {"r²SCAN+rVV10": {"before": {"whole_slab": [-5.18, -4.31], "upper_half": [-5.18, -4.31]}, "after": {"whole_slab": [-6.42, -5.5], "upper_half": [-6.42, -5.0]}}, "HSE06": {"before": {"whole_slab": [-5.82, -3.77], "upper_half": [-5.82, -3.77]}, "after": {"whole_slab": [-7.29, -5.18], "upper_half": [-7.29, -4.63]}}}, "rise_of_the_vacuum_level_over_the_held_atoms'_potential": {"r²SCAN+rVV10": 1.24, "RPBE": 1.26, "rev-vdW-DF2": 1.21, "HSE06": 1.47}}, "other_structures": {"others_that_r²SCAN+rVV10_relaxed_to_within_0.01_to_0.2_eV_a_cell": 6, "some_with_other_sites_or_bonds (which needn't be the next lowest)": [{"r²SCAN+rVV10_energy_above_this_one_eV_a_cell": 0.06, "added_atoms": "5 H bonded to 1 F; 4 F bonded to 1 Cu; 4 F bonded to 1 H; 4 H bonded to 1 O; 1 F bonded to 1 Cu and 1 H. Broken bonds of the surface's own: 5. New ones: 16."}]}, "structure": {"about": "Relaxed in r²SCAN+rVV10, in Cartesian Å, and without its 48 deepest atoms.", "cell": [[11.965, 0.0, 0.0], [-5.982, 10.362, 0.0], [0.0, 0.0, 28.0]], "added": ["F 4.80 4.45 12.96", "F 1.77 9.85 12.83", "F -0.14 2.56 12.83", "F -3.39 7.76 12.83", "H 4.01 4.87 12.60", "H 0.94 10.24 12.44", "H -3.40 6.85 12.44", "H -0.19 1.65 12.43", "H 1.59 6.17 12.16", "F 0.74 6.61 12.10", "F 2.91 5.48 11.80", "F 5.85 0.40 11.74", "F 8.53 5.65 11.73", "F -0.26 0.47 11.73", "H 5.60 3.97 11.66", "H -3.29 8.73 11.65", "H 2.49 9.23 11.64", "H -0.21 3.53 11.63"], "others": ["O -3.25 9.01 10.68", "O 5.76 3.86 10.68", "O 2.70 9.03 10.67", "O -0.22 3.81 10.67", "Cu -0.27 5.54 10.03", "Cu 2.75 0.35 10.00", "Cu 4.18 8.19 9.98", "Cu 7.23 3.01 9.96", "Cu 2.88 5.49 9.96", "Cu 5.80 0.38 9.94", "Cu 8.66 5.61 9.93", "Cu -0.25 0.43 9.93", "Cu 1.24 8.18 9.90", "Cu 4.32 3.00 9.87", "Cu 5.74 5.54 9.86", "Cu -1.81 8.17 9.86", "Cu -1.67 3.01 9.84", "Cu -4.71 8.22 9.84", "Cu 1.24 3.00 9.83", "Cu 8.72 0.32 9.81", "O 2.79 2.10 9.47", "O 5.69 7.33 9.47", "O 8.74 2.12 9.46", "O -0.28 7.27 9.45", "O 2.76 5.56 8.13", "O 5.73 0.39 8.11", "O 8.75 5.56 8.11", "O 11.72 0.38 8.10", "Cu 2.81 2.08 7.65", "Cu 5.75 7.30 7.65", "Cu 8.77 2.11 7.65", "Cu -0.22 7.26 7.64", "Cu 2.75 7.31 7.50", "Cu -3.22 7.32 7.49", "Cu -0.22 2.14 7.49", "Cu -1.70 4.69 7.49", "Cu 1.26 4.68 7.49", "Cu 5.74 2.14 7.49", "Cu 4.28 4.71 7.49", "Cu 1.27 9.88 7.49", "Cu -4.72 9.87 7.48", "Cu -1.75 9.87 7.48", "Cu 7.23 4.69 7.47", "Cu 4.22 9.87 7.47", "O -0.22 3.84 6.76", "O 5.75 3.84 6.76", "O 2.74 9.01 6.76", "O -3.24 9.02 6.76"]}, "beyond_DFT": {"method": "The RPA is exact exchange and the random-phase approximation's correlation on PBEsol's orbitals, in our DFT code, as single points without spin on the r²SCAN+rVV10 structures, and rSE adds renormalised single excitations. The slabs have one shifted k-point, or 2×2 where that needed a large correction, and 10 Å or more of vacuum, and the response a cutoff of 200 eV, with our DFT code's own corrections for the mesh and that cutoff. A 2×2 mesh moved three such energies by at most 2%, and six with large corrections by 1 to 22% (about 0.02 eV at most). 400 eV moved three on Si(100) by about 1%. These values haven't been checked against measurements.", "k_mesh": "1×1", "reaction": "HF(g) → HF(surface, split or whole)", "mean_from_the_starting_surface_eV": {"RPA": -0.9, "RPA+rSE": -1.04}}, "run_times": ["r²SCAN+rVV10 relaxation of the starting surface in our DFT code, with other functionals' single points (96 atoms): 4,288 s on 16 vCPUs (Intel Xeon).", "r²SCAN+rVV10 relaxations of a gas in our DFT code, with other functionals' single points, 3 runs (2 to 3 atoms): 533 to 1,851 s each on 8 vCPUs (AMD EPYC, Intel Xeon).", "r²SCAN+rVV10 relaxations with the treatment undone, in our DFT code (96 atoms): 680 s on 16 vCPUs (AMD EPYC 9755).", "HSE06 single points in our DFT code, from r²SCAN+rVV10's states (96 atoms): 1,711 s on 32 vCPUs (AMD EPYC).", "basin hopping on the learned potentials PET-MAD-XS and PET-MAD-S (1.6), 2 runs (114 atoms): 2,389 to 5,142 s each on 16 vCPUs (Intel Xeon).", "random changes to structures, with no calculation, 2 runs: 8 to 10 s each on 4 vCPUs (AMD EPYC).", "relaxations with a learned potential, and not DFT, 3 runs (114 atoms): 2 to 46 s each on one shared H100.", "r²SCAN+rVV10 relaxations of a coverage's candidates in our DFT code, with other functionals' single points (114 atoms): 9,948 s on 16 vCPUs (Intel Xeon).", "r²SCAN+rVV10 relaxations of the surfaces that products leave behind, in our DFT code, with other functionals' single points (112 atoms): 5,886 s on 16 vCPUs (AMD EPYC).", "HSE06 single points in our DFT code, from r²SCAN+rVV10's states (114 atoms): 159 s on one H100.", "the RPA on PBEsol's orbitals, in our DFT code, 2 runs (96 to 114 atoms): 60 to 66 s each on one H100.", "the RPA on PBEsol's orbitals, in our DFT code (2 atoms): 10 s on one H200."]}